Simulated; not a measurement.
{"formula": "Y5Si4", "space_group": "Pnma", "property": "dilute substitutional solute", "of": {"solute": "Au"}, "method": {"name": "r²SCAN supercell, relaxed in a fixed cell and corrected for its strain", "program": "dft", "known_error": "In pure non-magnetic metals, plain r²SCAN missed 22 measured heats of solution by 0.13 eV on average and up to 0.5, 32 changes of volume by 0.6 Å³ and up to 3.8, with transition metals' the worst, and 18 bindings with a vacancy by 0.07 eV and up to 0.2, and all three heats at saturation were 0.3 to 0.7 eV too high; no compound was checked; no magnet was checked in this functional."}, "notes": ["An element's sites are numbered in the order in which the structure lists them."], "caution": "The crystal's structure or ground state is in some doubt; see the notes after the results.", "values": {"replaces": "Si", "site": ["Si", "4c", 0.0173, 0.25, 0.6012], "heat_of_solution_from_its_element_eV": -1.4, "chemical_potential_of_the_replaced_atom_for_that_heat_from_its_element_eV": -1.37, "heat_of_solution_at_saturation_eV": 0.08, "change_of_volume_Å3_per_solute_atom": 4.6}, "structure": {"cell": {"a": 7.468, "b": 14.657, "c": 7.683}, "sites": [["Y", "4c", 0.1411, 0.25, 0.0099], ["Y", "8d", 0.0333, 0.598, 0.6835], ["Y", "8d", 0.1862, 0.622, 0.1788], ["Si", "4c", 0.0173, 0.25, 0.6012], ["Si", "4c", 0.2561, 0.25, 0.375], ["Si", "8d", 0.1406, 0.0416, 0.9743]], "relaxed_in": "r²SCAN", "starting_structure": "a calculated one from the Materials Project"}, "ground_state": {"method": "r²SCAN", "program": "dft", "energy_above_hull_meV_per_atom": 12, "magnetic_order": "ferromagnetic", "kind_of_order_is_decided_in_this_method": false}, "notes_on_the_results": {"notes": ["One atom of Au took the place of one of Si or Y in a ferromagnetic supercell of 72 atoms that repeats every 10.7 Å, and the atoms were relaxed in the fixed cell. Each of six unlike sites was calculated.", "Its heat of solution on Si1 is −1.40 eV, counted from fcc Au (space group Fm-3m), so dissolving it gives off heat. That is for the growth of the host that favours the solute most, with a chemical potential, counted from the element at 0 K, of −1.37 eV for Si, in equilibrium with solid Y₅Si₃ from the Materials Project and solid YSi from the Materials Project. The heat would be −1.34 eV on Si3, −1.31 eV on Si2, −0.17 eV on Y1, 1.01 eV on Y3 and 1.46 eV on Y2, in the growth that favours each. At saturation the heat on Si1 is 0.08 eV, with chemical potentials, counted from the elements at 0 K, of −1.48 eV for Au and −1.37 eV for Si, in equilibrium with solid YSi from the Materials Project and solid YAu from the Materials Project. The higher the heat at saturation, the less dissolves.", "With the Au on Si1, relaxing moves the nearest atoms: 1 Si by 0.10 Å outwards; 5 Y by between 0.07 Å inwards and 0.05 Å outwards. The Au stays on the site, and as nearest neighbours has 1 Si at 2.58 Å and 5 Y at 2.87 to 3.00 Å. By the cell's stress and the host's bulk modulus, each atom of Au would swell the crystal by 4.6 Å³, or 20% of a mean atom's volume. The Au has next to no moment. It changes the crystal's net moment by −2.83 μB.", "On Si3 the Au would change the volume by +4.6 Å³, and has 1 Si at 2.62 Å and 6 Y at 2.84 to 3.09 Å. On Si2 it would change the volume by +3.9 Å³, and has 1 Si at 2.54 Å and 2 Y at 2.86 to 2.91 Å. On Y1 it would change the volume by −12.2 Å³, and has 6 Si at 2.62 to 3.83 Å and 8 Y at 3.18 to 3.59 Å. On Y3 it would change the volume by −8.5 Å³, ends 1.00 Å off the site, and has 3 Si at 2.57 to 2.66 Å and 1 Y at 3.08 Å.", "No site between the atoms was calculated. Each cell was relaxed again after the Au had been pushed 0.3 Å off its place, so that no symmetry could hold it. That gained no more than 0.02 eV. A lower form may still have been missed. Zero-point motion and the entropy of vibrations are left out.", "The remaining notes are on the crystal's structure and ground state.", "The magnetic order is undecided, since the lowest states are too close to rank with confidence. DFT often gives a metal weak moments that the real one lacks, so this one's may not be real."]}, "run_times": {"this_property": ["Choice of a supercell: 2 s on 16 vCPUs (AMD EPYC).", "r²SCAN single point (36 atoms, 216 k-points, spin-polarised): 2.5 min on 16 vCPUs (AMD EPYC).", "r²SCAN single point, 8 runs (spin-polarised): from 1.9 min (36 atoms, 216 k-points) to 20 min (72 atoms, 108 k-points) on 16 vCPUs (AMD EPYC), summing to 86 min.", "r²SCAN relaxation in a fixed cell, 18 runs (72 atoms, 16 k-points, spin-polarised): from 3.1 min (4 steps) to 7.4 min (7 steps) on 16 vCPUs (AMD EPYC), summing to 83 min.", "Together these used 46 vCPU-hours.", "Its runs, timed or not, include those on the perfect crystal, but not any shared ones behind its elements' energies and its competing phases."]}}